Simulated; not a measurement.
{"material": "amorphous Hf₆₂Nb₂₃Sc₁₀Zr₅ oxide", "nominal_atomic_percent": {"Hf": 20.23, "Nb": 7.5, "O": 67.37, "Sc": 3.26, "Zr": 1.63}, "how_its_cells_were_made": "The learned potential PET-MAD-S 1.6 cooled 6 melts of about 99 atoms (starting temperature 4200 to 4400 K) at 92 to 97 K/ps, with its pressure corrected to DFT's, to 45% of their starting temperature, and then to 300 K in a few ps. VASP, in r²SCAN+rVV10 without spin, then relaxed each glass's atoms and volume at 0 K. Springs kept the hot anions from pairing. So fast a quench leaves more disorder than a real glass has, and the composition may really crystallise or unmix.", "cells": 6, "density": {"method": "The volume that VASP's r²SCAN+rVV10 gave after the learned potential's quench.", "known_error": "It was 4% from the measured density (root mean square) in 45 oxide glasses and dense films.", "g_per_cm3": 7.48}, "thermal_conductivity": {"method": "Calculated by the harmonic theory of Allen and Feldman, in r²SCAN+rVV10 without spin, by our plane-wave PAW DFT code. That relaxed each cell's atoms again at its volume, to 0.003 eV/Å, and found its force constants by perturbation theory, at 500 eV and Γ. They were interpolated to 4×4×4 wavevectors, with the long-ranged forces of the Born charges. A mode's diffusivity sums its couplings to the others by the heat flux, and we gave that sum's delta function a Gaussian's standard deviation of 1.1 to 1.2 meV, which is four spacings of the lower half of the modes. The modes have Bose–Einstein statistics, and the structure is frozen at every temperature. Anharmonicity, the long free paths of sound waves, any electrons' heat and a film's interfaces are left out.", "known_error": "It usually reads low, and it failed its check on films. For about 55 bulk oxide glasses at room temperature, it gave a median 0.8 of the measured value, and 0.65 to 1.1 for eight in ten. About a quarter of those were measured as diffusivities, which we multiplied by our own heat capacities. For 19 oxide and nitride films the median was 0.8 too, but that range was 0.5 to 1.6, and it predicted the changes between one laboratory's films no better than assuming none. In–Zn and In–Ga–Zn oxides read 0.45 to 0.75, and no oxide of Hf or Zr could be checked. Other temperatures are nearly unchecked, and the cold values can be much lower still, as Si₃N₄'s was at 100 K.", "numerical_tests": "In tests on three to fourteen oxide cells each, other k-points, a higher cutoff or HSE06 moved the value at 300 K by under 2%. Twice the atoms moved Al₂O₃'s by 2%, and SiO₂'s by −1 ± 8%. VASP's force constants, with our own sum, agreed within 3% in two cells.", "cautions": ["Some of these results are doubtful; see the notes after them."], "at_300_k_w_per_m_k": 0.836, "its_standard_error_over_the_cells": 0.02, "by_cell_at_300_k_w_per_m_k": {"1": 0.863, "2": 0.807, "3": 0.782, "4": 0.828, "5": 0.898, "6": 0.841}, "thermal_diffusivity_at_300_k_mm2_per_s": 0.339, "by_temperature_w_per_m_k": {"100 K": 0.395, "150 K": 0.556, "200 K": 0.679, "250 K": 0.77, "300 K": 0.836, "400 K": 0.92, "500 K": 0.967, "600 K": 0.996}, "notes_on_the_results": {"cautions": ["In cell 5, the Bragg reflections are near or over our limit for a glass, so there may be some crystalline order."]}}, "minimum_thermal_conductivity": {"method": "Cahill and Pohl's formula, for comparison, with the speeds of sound from Voigt's averages of VASP's r²SCAN+rVV10 elastic constants. For those a learned potential proposed how the ions follow a strain.", "known_error": "For about 75 oxides and nitrides, the value at 300 K was a median 1.0 times the measured one, and 0.7 to 1.6 for eight in ten. Such cells' Young's moduli average about a fifth under the measured ones, so the speeds are probably a tenth low.", "longitudinal_and_transverse_speeds_km_per_s": [4.89, 2.58], "at_300_k_w_per_m_k": 0.93, "at_high_temperature_w_per_m_k": 1.0}, "thermodynamics": {"method": "Our harmonic sums over the same r²SCAN+rVV10 modes of our DFT code, at constant volume.", "known_error": "They weren't checked against measurements. They leave out anharmonicity, expansion, the glass transition and the configurational entropy.", "heat_capacity_j_per_g_k": {"100 K": 0.135, "150 K": 0.205, "200 K": 0.259, "250 K": 0.3, "300 K": 0.33, "400 K": 0.369, "500 K": 0.391, "600 K": 0.404}, "vibrational_entropy_at_300_k_j_per_k_and_mole_of_atoms": 19.7, "zero_point_energy_mev_per_atom": 69.1}, "vibrations": {"method": "Our sums over the same harmonic r²SCAN+rVV10 modes and Allen–Feldman diffusivities of our DFT code, with the cells pooled. A participation ratio is 1 where all atoms share a mode's energy equally.", "known_error": "They weren't checked against measurements. In four cells of various glasses, VASP's wavenumbers agreed within about 5 cm⁻¹ (root mean square). So small a cell describes the lowest band poorly, and overstates a localised mode's participation ratio.", "columns": ["per cent of the modes", "their mean diffusivity in mm²/s", "per cent of the conductivity at 300 K", "their mean participation ratio at Γ", "per cent of the infrared intensity at Γ, by the Born charges of every cell"], "by_wavenumber_per_cm": {"0 to 50": [1.7, 0.817, 5.4, 0.16, 0.0], "50 to 100": [7.3, 0.474, 13.4, 0.22, 0.7], "100 to 150": [9.3, 0.392, 13.9, 0.27, 1.4], "150 to 200": [9.0, 0.344, 11.5, 0.36, 3.3], "200 to 250": [8.4, 0.278, 8.3, 0.37, 5.5], "250 to 300": [7.6, 0.283, 7.3, 0.38, 8.7], "300 to 350": [7.3, 0.294, 6.9, 0.37, 12.4], "350 to 400": [7.0, 0.306, 6.4, 0.38, 12.6], "400 to 450": [7.4, 0.309, 6.4, 0.36, 13.9], "450 to 500": [6.7, 0.3, 5.2, 0.33, 9.5], "500 to 550": [6.0, 0.289, 4.1, 0.29, 7.0], "550 to 600": [5.2, 0.294, 3.3, 0.27, 6.7], "600 to 650": [4.4, 0.307, 2.7, 0.28, 6.9], "650 to 700": [3.2, 0.316, 1.8, 0.26, 4.3], "700 to 750": [3.1, 0.326, 1.6, 0.28, 2.3], "750 to 800": [2.7, 0.265, 1.0, 0.2, 1.9], "800 to 850": [2.0, 0.197, 0.5, 0.13, 1.6], "850 to 900": [1.3, 0.089, 0.1, 0.06, 1.0], "900 to 950": [0.3, 0.049, 0.0, 0.03, 0.4]}}, "dielectric_response": {"method": "Perturbation theory in r²SCAN+rVV10 by our DFT code, on a shifted 2×2×2 mesh, with the ions' part from the harmonic modes at Γ. One soft mode can dominate that part in a cell, so these are medians over every cell.", "known_error": "These weren't themselves checked against measurements. In 356 oxide cells both constants were a median 2% above those of a method in VASP, whose static constant erred by about 25% against measured oxides. That one was 1.6 to 1.8 times too high for five of nine films with much La or Zr, and only 0.4 to 0.6 of the four highest measured constants, those of Nb₂O₅, SrTa₂O₆, LaLuO₃ and a bismuth borate.", "electronic_dielectric_constant": 4.45, "static_dielectric_constant": 19.7, "mean_born_charges_e": {"Hf": 5.1, "Nb": 5.82, "O": -2.5, "Sc": 3.98, "Zr": 5.23}}, "run_times": ["r²SCAN+rVV10 relaxation, perturbation theory with a field and Allen–Feldman sums in our DFT code, 6 runs (98 to 101 atoms): 615 to 896 s each on 16 vCPUs (AMD EPYC)."]}